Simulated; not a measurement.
{"formula": "Ba7Ru4O15Br2", "space_group": "R-3m", "property": "band gap", "method": {"name": "HSE06, without phonons or spin–orbit coupling", "program": "dft", "known_error": "In our one test on a magnet of a 4d or 5d metal HSE06's gap was about 2 eV wider than the measured one, and in 44 magnetic insulators of 3d metals it missed by 0.7 eV on average."}, "notes": ["The least direct gap is taken within one spin.", "HSE06's band edges were sought on its k-mesh, at points where the ground state's bands lie at or near their edges, and where its own levels pointed to a narrower gap. So a place that symmetry doesn't fix is usually taken from those bands, and is only rough.", "Coordinates of k are in the reciprocal axes of the conventional cell.", "The remaining notes are on the crystal's structure and ground state.", "Without a U, r²SCAN can turn an insulating oxide or halide with moments into a metal.", "r²SCAN can give a metal moments that are too large, or that the real one lacks, and can choose the wrong order."], "caution": "Some of these results are doubtful; see the notes after them.", "structure": {"cell": {"a": 5.816, "c": 52.951}, "sites": [["Ba", "3a", 0, 0, 0], ["Ba", "6c", 0, 0, 0.0814], ["Ba", "6c", 0, 0, 0.2089], ["Ba", "6c", 0, 0, 0.2876], ["Ru", "6c", 0, 0, 0.3535], ["Ru", "6c", 0, 0, 0.4047], ["O", "9e", 0.5, 0, 0], ["O", "18h", 0.1513, 0.8487, 0.6221], ["O", "18h", 0.1604, 0.8396, 0.4226], ["Br", "6c", 0, 0, 0.1439]], "relaxed_in": "r²SCAN", "starting_structure": "a measured one from the Crystallography Open Database"}, "values": {"band_gap_eV": 0.41, "gap_type": "indirect", "valence_top_at": "zone-boundary point k = (0.5, 0, 0.5)", "conduction_bottom_at": "zone-boundary point k = (0, 0, 1.5)", "least_direct_gap_eV": 0.93, "least_direct_gap_at": "near k = (0.19, 0.21, 1.3)"}, "ground_state": {"method": "r²SCAN", "program": "dft", "energy_above_hull_meV_per_atom": 0, "band_gap_eV": 0.0, "magnetic_order": "ferrimagnetic", "kind_of_order_is_decided_in_this_method": false}, "notes_on_the_results": {"notes": ["Both edges belong to the majority spin.", "HSE06's state is the lower of two that were found with the d or f orbitals filled differently, by 3 meV per atom.", "The remaining notes are on the crystal's structure and ground state.", "The magnetic order is undecided, since the lowest states are too close to rank with confidence.", "The Ru ions lie on a symmetry axis and, by a rough count from the net moment, may have their d level partly filled, and no run started from a Jahn–Teller distortion that alternates from ion to ion. So r²SCAN could have missed a gap that needs such a distortion, or an order of the orbitals or charges.", "The ground state leaves out spin–orbit coupling, which is strong on Ru, and can change or remove the moments, and with them the order and any gap."]}, "run_times": {"this_property": ["HSE06 single point with band energies, 4 runs (28 atoms, 49 k-points, spin-polarised): from 1.9 min (bands at 4 k-points) to 6.5 min (bands at 15 k-points) on 32 vCPUs (AMD EPYC), summing to 18 min.", "PBEsol+U single point, 4 runs (28 atoms, 16 k-points, spin-polarised): 39 s to 3.9 min each on 4 vCPUs (AMD EPYC), summing to 7.3 min.", "PBEsol+U single point, 2 runs (28 atoms, 16 k-points, spin-polarised): 2.3 to 2.7 min each on 16 vCPUs (AMD EPYC).", "PBEsol+U search for the lowest filling of the orbitals (28 atoms, 16 k-points, spin-polarised, light settings): 24 min on 4 vCPUs (AMD EPYC).", "PBEsol+U single point, 3 runs (28 atoms, 16 k-points, spin-polarised): 39 to 84 s each on 4 vCPUs (AMD EPYC), summing to 2.9 min.", "Together these used 13 vCPU-hours."]}}